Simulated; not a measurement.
{"formula": "Ba2AuZn3Ge4", "space_group": "P-4m2", "property": "electric field gradients and quadrupole couplings", "method": {"name": "r²SCAN", "program": "dft", "known_error": "These runs use's own PAW data, which differ from the ground state's."}, "notes": ["The gradients are for atoms at rest. Vzz is the tensor's principal value of largest size. A coupling is the size of eQVzz/h, for the isotope's tabulated quadrupole moment Q (Stone, IAEA, INDC(NDS)-0833, 2021). A site's number counts its element's sites in the structure's order.", "Spin–orbit coupling is left out, which can move the gradients at and beside Au. In our tests it moved some heavy elements' by next to nothing, and Bi's in Bi₂Se₃ by over half."], "caution": "Some of these results are doubtful; see the notes after them.", "values": {"sites": {"Ba": {"Vzz_1e21_V_per_m2": -1.83, "asymmetry": 0.47, "isotope": "137Ba", "quadrupole_coupling_size_MHz": 10.4, "highest_NQR_line_MHz": 5.41}, "Au": {"Vzz_1e21_V_per_m2": -4.5, "asymmetry": 0.0, "Vzz_axis": "along c", "isotope": "197Au", "quadrupole_coupling_size_MHz": 59.5, "highest_NQR_line_MHz": 29.8}, "Zn1": {"Vzz_1e21_V_per_m2": -1.98, "asymmetry": 0.0, "isotope": "67Zn", "quadrupole_coupling_size_MHz": 5.85, "highest_NQR_line_MHz": 1.76}, "Zn2": {"Vzz_1e21_V_per_m2": -1.31, "asymmetry": 0.02, "isotope": "67Zn", "quadrupole_coupling_size_MHz": 3.86, "highest_NQR_line_MHz": 1.16}, "Ge1": {"Vzz_1e21_V_per_m2": -14.8, "asymmetry": 0.0, "isotope": "73Ge", "quadrupole_coupling_size_MHz": 70.0, "highest_NQR_line_MHz": 11.7}, "Ge2": {"Vzz_1e21_V_per_m2": -14.1, "asymmetry": 0.0, "isotope": "73Ge", "quadrupole_coupling_size_MHz": 66.7, "highest_NQR_line_MHz": 11.1}, "Ge3": {"Vzz_1e21_V_per_m2": -2.21, "asymmetry": 0.23, "isotope": "73Ge", "quadrupole_coupling_size_MHz": 10.5, "highest_NQR_line_MHz": 1.74}}}, "structure": {"cell": {"a": 4.527, "c": 10.69}, "sites": [["Ba", "2g", 0, 0.5, 0.2496], ["Au", "1a", 0, 0, 0], ["Zn", "1b", 0.5, 0.5, 0], ["Zn", "2g", 0, 0.5, 0.6274], ["Ge", "1c", 0.5, 0.5, 0.5], ["Ge", "1d", 0, 0, 0.5], ["Ge", "2g", 0, 0.5, 0.8704]], "relaxed_in": "r²SCAN", "starting_structure": "a calculated one from the Alexandria database"}, "ground_state": {"method": "r²SCAN", "program": "dft", "energy_above_hull_meV_per_atom": 41, "magnetic_order": "none"}, "notes_on_the_results": {"notes": ["At Au, a coarser mesh of k-points changes the gradient by 7%.", "By Löwdin's projections in the DFT code, Au's d orbitals hold 9.62 electrons, and dxy + dx²−y² − (dxz + dyz)/2 − dz² is +0.02, with z along the axis of Vzz. These counts move charge from anions to cations, so they compare only between sites with like neighbours, and to about 0.03 electron. A positive imbalance makes Vzz more positive, but uneven p orbitals, which aren't counted, often outweigh it.", "The gradient at Au is less sure than the known error says. Those of linear gold(I) were 11 to 38% too small, and those of square-planar gold(III) up to 1.9 mm/s off, most of all where the measured one is near zero.", "At Ba, Zn1, Zn2, Ge1, Ge2 and Ge3, a coarser mesh of k-points may change the gradient by up to a quarter, or by 0.04 × 10²¹ V/m² where it is small."]}, "run_times": {"this_property": ["r²SCAN single point with electric field gradients (10 atoms, 1,800 k-points): 2.5 min on 4 vCPUs (Intel Xeon).", "r²SCAN single point with electric field gradients on a coarser k-mesh as a check (10 atoms, 800 k-points): 47 s on 4 vCPUs (Intel Xeon).", "r²SCAN single point (10 atoms, 384 k-points): 47 s on 4 vCPUs (AMD EPYC).", "Together these used 16 vCPU-minutes."]}}